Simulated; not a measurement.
{"formula": "BaSi2O2N2", "space_group": "Cmc2_1", "property": "band gap under pressure", "method": {"name": "r²SCAN, from cells of slightly less and more volume with the shape and atoms relaxed, at 0 K", "program": "dft", "known_error": "In our tests of r²SCAN on nine mostly stiff crystals without moments, the gap's dE/d ln V was on average 1.0 eV from the measured one and its dE/dP 7 meV per GPa, though a soft crystal's error per GPa can be many times that."}, "notes": ["The remaining notes are on the crystal's structure and ground state.", "The gap in r²SCAN is typically 20 to 30% too narrow, by our tests."], "caution": "Some of these results are doubtful; see the notes after them.", "values": {"gap_slope_with_pressure_meV_per_GPa": 16.3, "gap_slope_with_log_volume_eV": -1.67, "least_direct_gap_slope_with_log_volume_eV": -2.22, "hydrostatic_bulk_modulus_GPa": 102}, "structure": {"cell": {"a": 14.407, "b": 5.333, "c": 4.834}, "sites": [["Ba", "4a", 0, 0.2442, 0], ["Si", "8b", 0.1999, 0.3386, 0.4469], ["O", "8b", 0.0932, 0.2618, 0.5014], ["N", "8b", 0.2207, 0.3676, 0.0927]], "relaxed_in": "r²SCAN", "starting_structure": "a calculated one from the Alexandria database"}, "ground_state": {"method": "r²SCAN", "program": "dft", "energy_above_hull_meV_per_atom": 0, "band_gap_eV": 3.53, "magnetic_order": "none"}, "notes_on_the_results": {"notes": ["With 2% less and more volume (steps of 0.02 in ln V), and the shape and atoms relaxed, the pressure changes by +2.15 and −1.93 GPa, which is a bulk modulus of 102 GPa. Each 1% of volume changes a by 0.32%, b by 0.48% and c by 0.20%.", "The r²SCAN gap changes by +35 meV when squeezed and by −32 meV when stretched, so dE/d ln V is −1.67 eV and dE/dP is 16.3 meV per GPa.", "The least direct gap changes by +47 meV when squeezed and by −42 meV when stretched, so its dE/d ln V is −2.22 eV and its dE/dP is 21.8 meV per GPa.", "In this method a strain lowers the structure's energy, so it is mechanically unstable, and these results are for it with its symmetry kept."]}, "run_times": {"this_property": ["r²SCAN relaxation in a fixed cell, 6 runs (14 atoms, 216 k-points): from 13 s (1 step) to 23 s (3 steps) on 16 vCPUs (AMD EPYC), summing to 1.8 min.", "r²SCAN single point with band energies, 3 runs (14 atoms, 75 k-points, bands at 48 k-points): 12 to 16 s each on 4 vCPUs (AMD EPYC), summing to 41 s.", "Together these used 31 vCPU-minutes."]}}